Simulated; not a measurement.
{"formula": "Al5O6(BO3)", "space_group": "Cmc2_1", "property": "Pockels effect", "method": {"name": "r²SCAN perturbation theory for χ⁽²⁾, the Raman tensors, the Born charges and the vibrations at Γ, in a clamped cell at 0 K and at low optical frequency", "program": "The DFT code, with our own scripts for combining those by Veithen, Gonze and Ghosez's formula", "known_error": "In our tests on ten bulk crystals with gaps over 1.5 eV in r²SCAN, a main entry was typically 16% from the measured one and 0.6 to 1.3 times it, but three or four times off against films of AlN and GaN, and other entries were rougher."}, "notes": ["r is in Voigt's notation, with x, y and z along a, b and c. Symmetry gives the entries that aren't listed, and all change sign in the inverted crystal.", "Each largest value is over all polarisations of the light and directions of the field. The field's sense, which isn't given, is the one that makes r positive, and its parts' signs follow that.", "A field E changes the refractive index n by −n³rE/2.", "The remaining notes are on the crystal's structure and ground state.", "The gap in r²SCAN is typically 20 to 30% too narrow, by our tests."], "values": {"largest_r_pm_per_V": 0.46, "largest_n3r_pm_per_V": 1.88, "largest_n3r_over_the_permittivity_along_the_field_pm_per_V": 0.28, "of_the_largest_r": {"light_polarised": "along b", "field": "along c", "electrons_part_pm_per_V": 0.14, "ions_part_pm_per_V": 0.32, "clamped_permittivity_along_the_field": 6.82, "vibrations_that_give_most": [{"frequency_cm-1": 338, "part_pm_per_V": 0.27, "kinetic_energy": "69% on O and 27% on Al"}, {"frequency_cm-1": 200, "part_pm_per_V": 0.16, "kinetic_energy": "59% on Al and 40% on O"}, {"frequency_cm-1": 603, "part_pm_per_V": -0.12, "kinetic_energy": "64% on O and 36% on Al"}]}, "r_pm_per_V": {"r23": -0.46, "r13": 0.31, "r51": 0.3, "r42": -0.18, "r33": 0.03}, "electrons_parts_pm_per_V": {"r23": -0.14, "r13": 0.17, "r51": 0.17, "r42": -0.14, "r33": 0.01}, "ions_parts_pm_per_V": {"r23": -0.32, "r13": 0.14, "r51": 0.13, "r42": -0.04, "r33": 0.02}, "refractive_indices_for_light_polarised": {"along a": 1.617, "along b": 1.594, "along c": 1.605}}, "structure": {"cell": {"a": 5.678, "b": 14.997, "c": 7.698}, "sites": [["Al", "4a", 0, 0.0563, 0.0001], ["Al", "4a", 0, 0.2031, 0.3508], ["Al", "4a", 0, 0.2444, 0], ["Al", "8b", 0.248, 0.116, 0.6844], ["B", "4a", 0, 0.4847, 0.4623], ["O", "4a", 0, 0.0456, 0.6115], ["O", "4a", 0, 0.1478, 0.1473], ["O", "4a", 0, 0.1695, 0.8161], ["O", "4a", 0, 0.3088, 0.2489], ["O", "4a", 0, 0.4536, 0.0911], ["O", "8b", 0.2104, 0.4523, 0.398], ["O", "8b", 0.2428, 0.1903, 0.4843]], "relaxed_in": "r²SCAN", "starting_structure": "a calculated one from the Materials Project"}, "ground_state": {"method": "r²SCAN", "program": "dft", "energy_above_hull_meV_per_atom": 0, "magnetic_order": "none"}, "notes_on_the_results": {"notes": ["The electrons' response keeps r²SCAN's own gap, which is about 5.6 eV on its k-mesh, though a mesh can miss the band edges. The cell is clamped, as above its acoustic resonances, so the part that a piezoelectric strain adds is left out.", "The product n³r is largest for about the same light and field as r.", "The ratio of n³r to the clamped permittivity along the field is largest for about the same light and field as r."]}, "run_times": {"this_property": ["r²SCAN DFPT Raman tensors and χ⁽²⁾ with their ground state (30 atoms, 18 k-points, 48-point k-mesh for the density and further k-points of its own for the field's response): 54 s on 16 vCPUs (AMD EPYC).", "r²SCAN DFPT Γ-point phonons, permittivity and Born charges with their ground state (30 atoms, 36 k-points, further k-points of its own for the field's response): 77 s on 16 vCPUs (AMD EPYC).", "Together these used 35 vCPU-minutes."]}}